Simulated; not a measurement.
{"formula": "Ra2LaCu2TaO8", "space_group": "P4/mmm", "property": "Bader charges", "method": {"name": "r²SCAN+U (U = 3 eV on Cu), with Bader's analysis of the density", "program": "our DFT code", "known_error": "In our tests on over 100 crystals, our DFT code's and VASP's mean charges of an element differed by 0.01 e in the median, and by about 0.3 e at most, in perchlorates, where our DFT code's match a calculation with all the electrons."}, "notes": ["Sites are numbered by element in the order of the structure's list, and are given only where an element's atoms differ by 0.05 e or more.", "A Bader charge is not an oxidation state: in a salt it's usually smaller, and in an alloy it also counts how the atoms share the space.", "Our own script averages the atoms' charges, and gives any maximum of the density on a bond between two like atoms of a non-metal or metalloid to those atoms.", "The values leave out spin–orbit coupling.", "The remaining notes are on the crystal's structure and ground state.", "Nearly all the compounds of Ra from which the hull is built are copies of like elements' compounds, so a missing competing phase is likelier than usual.", "In our tests on ten oxides and oxychlorides of divalent Cu, the gap in r²SCAN with a U missed measured ones by 0.4 eV on average, and was from 1.0 too narrow to 0.4 too wide.", "r²SCAN+U can choose the wrong magnetic order, or give one to a crystal that really has none."], "structure": {"cell": {"a": 4, "c": 12.341}, "sites": [["Ra", "2g", 0, 0, 0.3059], ["La", "1a", 0, 0, 0], ["Cu", "2h", 0.5, 0.5, 0.1421], ["Ta", "1d", 0.5, 0.5, 0.5], ["O", "2e", 0, 0.5, 0.5], ["O", "2h", 0.5, 0.5, 0.3408], ["O", "4i", 0, 0.5, 0.126]], "relaxed_in": "r²SCAN+U (U = 3 eV on Cu)", "starting_structure": "a guess, made by putting other elements into another crystal's structure, with its cell estimated from like compounds, by learned potentials and a fit to DFT's volumes"}, "values": {"mean_charges_e": {"Ra": 1.63, "La": 2.13, "Cu": 1.08, "Ta": 2.99, "O": -1.32}, "charges_of_unlike_sites_e": {"O1": -1.34, "O2": -1.36, "O3": -1.28}, "mean_basin_volumes_Å3": {"Ra": 24.4, "La": 17.2, "Cu": 10.6, "Ta": 8.8, "O": 12.7}}, "ground_state": {"method": "r²SCAN+U", "program": "our DFT code", "energy_above_hull_meV_per_atom": 0, "magnetic_order": "antiferromagnetic"}, "run_times": {"this_property": ["Our DFT code, r²SCAN+U single point with Bader charges (28 atoms, 100 k-points, spin-polarised): 90 s on 16 vCPUs (Intel Xeon)."]}}